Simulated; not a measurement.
{"formula": "Sc3Au2Al", "space_group": "P4/mmm", "property": "Mössbauer parameters", "of": {"nucleus": "197Au"}, "method": {"name": "r²SCAN", "program": "dft", "known_error": "Those of linear gold(I) were 11 to 38% too small, and those of square-planar gold(III) up to 1.9 mm/s off, most of all where the measured one is near zero."}, "notes": ["Spin–orbit coupling is left out, which can move the gradients at and beside Au. In our tests it moved some heavy elements' by next to nothing, and Bi's in Bi₂Se₃ by over half.", "The line was fitted to shifts from −1.47 to +2.45 mm/s, so one outside that range may be further off."], "values": {"sites": {"Au": {"isomer_shift_mm_per_s": null, "quadrupole_splitting_mm_per_s": -0.49, "Vzz_1e21_V_per_m2": -4.61, "asymmetry": 0, "Vzz_axis": "along c"}}}, "structure": {"cell": {"a": 3.382, "c": 10.178}, "sites": [["Sc", "1a", 0, 0, 0], ["Sc", "2g", 0, 0, 0.3314], ["Au", "2h", 0.5, 0.5, 0.1766], ["Al", "1d", 0.5, 0.5, 0.5]], "relaxed_in": "r²SCAN", "starting_structure": "a calculated one from the Alexandria database"}, "ground_state": {"method": "r²SCAN", "program": "dft", "energy_above_hull_meV_per_atom": 39, "magnetic_order": "none"}, "notes_on_the_results": {"notes": ["The parameters are for atoms at rest. Velocities are for the γ ray of 77.3 keV. The splitting has the sign of eQVzz, for the ground level's tabulated quadrupole moment Q of +547 mb (Stone, IAEA, INDC(NDS)-0833, 2021).", "At Au the isomer shift comes out as +5.64 mm/s.", "By Löwdin's projections in the DFT code, Au's d orbitals hold 9.59 electrons, and dxy + dx²−y² − (dxz + dyz)/2 − dz² is 0.00, with z along the axis of Vzz. These counts move charge from anions to cations, so they compare only between sites with like neighbours, and to about 0.03 electron. A positive imbalance makes Vzz more positive, but uneven p orbitals, which aren't counted, often outweigh it.", "The isomer shift is against a source in Pt, from the density at the nucleus by a straight line that is fitted to the measured shifts of 12 sites. It misses those by nearly a fifth of their range, so the shift isn't given as a value."]}, "run_times": {"this_property": ["r²SCAN single point with electric field gradients (6 atoms, 3,380 k-points): 81 s on 4 vCPUs (Intel Xeon).", "r²SCAN single point with electric field gradients on a coarser k-mesh as a check (6 atoms, 1,568 k-points): 34 s on 4 vCPUs (Intel Xeon).", "r²SCAN single point (6 atoms, 726 k-points): 14 s on 4 vCPUs (AMD EPYC).", "Together these used 8.6 vCPU-minutes."]}}